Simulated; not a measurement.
{"formula": "Ba4Au", "space_group": "I4_1/amd", "property": "magnetic ground state among collinear orders", "method": {"name": "r²SCAN", "program": "dft", "known_error": "On metals with no moment on V to Ni or in an f shell in our tests, it told rightly whether a magnet has a net moment or is an antiferromagnet in 4 of 7, gave moments to 7 of 18 that have no magnetic order, and made weak magnets' moments several times too large. Its competing phases and elements may have used any of our builds. Put on one zero, their energies agreed within 0.13 meV per atom in nine of ten, but about one magnetic run in fifty ended in another state."}, "notes": ["The moments are spins alone, and a site's is that within a sphere whose radius is about 0.4 of its atom's shortest bond.", "The values with spin–orbit coupling rest on a further run, with no atom moved and the spins started along c. All the others leave it out.", "r²SCAN can give a metal moments that are too large, or that the real one lacks, and can choose the wrong order."], "caution": "Some of these results are doubtful; see the notes after them.", "structure": {"origin_choice": 2, "cell": {"a": 10.43, "c": 9.831}, "sites": [["Ba", "16h", 0, 0.048, 0.2054], ["Au", "4a", 0, 0.75, 0.125]], "relaxed_in": "r²SCAN", "starting_structure": "a calculated one, made by putting other elements into a structure from the Materials Project or the Crystallography Open Database and relaxing it with the learned potential PET-OMat"}, "values": {"magnetic_order": "ferromagnetic", "kind_of_order_is_decided_in_this_method": true, "net_moment_μB_per_formula_unit": 0.49, "magnetisation_T": 0.022, "site_moments_μB": {"Ba": [0.05, -0.01]}, "spin_polarisation_at_fermi_level_percent": -17, "with_spin_orbit": {"net_spin_moment_μB_per_formula_unit": 0.39}, "without_it_on_the_same_k_points": {"net_spin_moment_μB_per_formula_unit": 0.51}}, "ground_state": {"method": "r²SCAN", "program": "dft", "energy_above_hull_meV_per_atom": 19}, "notes_on_the_results": {"notes": ["By their coarse meshes of k-points, the list's energies can be several meV off.", "The polarisation is averaged over about 0.1 eV, and is negative since it favours the minority spin.", "Another structure of this formula, one from our own calculations in space group I4/mmm, lies 14 meV per atom below the crystal.", "This is the lowest state found from seven collinear starts. The list's distances and energies, per magnetic atom, are from rougher runs with fewer k-points, on the structure relaxed from parallel spins. With the two compared states relaxed and with the full k-points, the best other state lies 31 meV per magnetic atom higher. Most of the moment lies outside the spheres of the atoms that count as magnetic, so these energies aren't couplings between those atoms' spins. The list leaves out further states, from +8.5 up. The atoms that count as magnetic here are half of the Ba."]}}